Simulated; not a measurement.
{"series": "Core levels after a step on Si(100)-(2×1), with one NH₂ and one H on each dimer, and every NH₂ on the same side of the row: HfL₄ binds at N–H and loses L as HL", "what_changes": "the ligand L", "about": "These values are gathered from the members' own records, and the series may have further members that aren't given here. A pair of members is compared in the methods that have both. The methods disagree on it if two put it in opposite orders, each by more than any stated margin, and it's otherwise too close to tell if one is within that margin. Signs are counted likewise. A percentage is null where the mean size is within the margin. Agreement between methods doesn't show that they're right.", "quantities": [{"quantity": "Hf 4f7/2 binding energy from the clean face's vacuum level, in eV", "methods_and_checks": ["Plane-wave PAW DFT in VASP 6.6.1, as the difference of total energies with and without a core hole, corrected on a surface for the hole's periodic images. Each functional takes the same structure, which r²SCAN+rVV10 in our DFT code relaxed, mostly from a learned potential's proposal. Each element's binding energies are tied to one measured line, so the functionals' agreement on their size shows little, and it's their changes between members that test them. The runs have a frozen core, and on our test molecules r²SCAN's 2p shifts of Al, Si, P and S were on average 6 to 7% larger than all-electron PySCF's, by up to 0.6 eV, and some metals' were off by as large a share or more. A small shift whose initial- and final-state parts nearly cancel can be off by a larger one. A member with unlike atoms of an element gives the sort that its note names. Unless the quantity names an element, that atom can be of another element from one member to the next, as the one that binds comes first. Outside metals each face has its own zero, its vacuum level, so a change of binding energy between faces includes that of their potentials, and spectra wouldn't show it as it stands. Members can differ in their site and coverage, and their own records have the known errors."], "members": [{"member": "Cl", "note": "4f7/2 of Hf in Cl3Hf, bonded to 3 Cl, and to 2 N of the surface; its own record has a doubt; its sort is unchecked against measurements. Its energy was slow to settle, probably as electrons drifted into a level that the hole pulls down, so every functional's value may include some or all of that transfer.", "r²SCAN": 20.77, "HSE06": 20.77, "PBEsol": 20.38}, {"member": "NEtMe", "note": "4f7/2 of Hf in C9H24HfN3, bonded to 3 N, and to 2 N of the surface; its own record has a doubt; its sort is unchecked against measurements. Its energy was slow to settle, probably as electrons drifted into a level that the hole pulls down, so every functional's value may include some or all of that transfer.", "HSE06": 19.27, "PBEsol": 18.98}]}]}